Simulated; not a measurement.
{"formula": "MnPo2O6", "space_group": "P2_1/c", "property": "orbital make-up of the electronic states", "method": {"name": "r²SCAN+U (U = 1.7 eV on Mn), with Löwdin's projections of the states", "program": "our DFT code", "known_error": "In our tests on eleven compounds of Cr to Ni, VASP's U, which acts on other orbitals than our DFT code's, gave the d states 1 to 9 points more of the valence edge, in one made the lowest empty state another band's, and moved the d states' centre up by up to 0.4 eV and the anion's p down by up to 0.6 in the five where those were compared, while another choice of orbitals often changes a share by 10 to 60% of itself."}, "notes": ["Our DFT code projects the states on free atoms' orbitals, made orthogonal by Löwdin's method, and our own script averages over energy, so counts and shares are approximate.", "A shell's centre is the mean energy of the middle 80% of its filled states, over all its element's atoms, and its marks are the means around their 10% and 90% points. Its count includes its share of the bonds, so a formally empty shell has one too.", "What a shell has below the lowest energy that is counted, as in the 2s bands of N, O and F, is left out, so its count can be short.", "Energies are from the valence-band top, and states are counted down to −12 eV. A shell may have gaps between its marks, so its centre is a mean and needn't be a level. Weight in a distant band can pull a mark far out, and the centre too.", "The U lowers the filled states of the shell that it acts on and raises the empty ones, so these figures depend on its size.", "The shares of the highest filled and the lowest empty state are means over any states that are degenerate with them. Those within 0.3 eV can differ, since a flatter band nearby can outweigh that state.", "The rest of the states lies in shells that aren't named, such as most elements' outer s, or in no orbital, as between the atoms. Most metals' empty p shells aren't projected on, so their neighbours' counts and shares take in part of that weight.", "These states are calculated without spin–orbit coupling, which would split Po 6p.", "The remaining notes are on the crystal's structure and ground state.", "Nearly all the compounds of Po from which the hull is built are copies of like elements' compounds, so a missing competing phase is likelier than usual.", "Without spin–orbit coupling, the gap in r²SCAN+U of a compound of Pb, Bi or Po can be far wider than the real one, as it is in PbTe and Bi₂Te₃.", "With spin–orbit coupling a gap in r²SCAN+U is usually too narrow, so it needn't be nearer the real one than the gap without.", "r²SCAN+U can choose the wrong magnetic order, or give one to a crystal that really has none."], "values": {"filled_shells": {"Mn 3d": {"electrons_per_atom": 4.8, "centre_eV": -3.75, "lower_mark_eV": -5.7, "upper_mark_eV": -1.2}, "Po 6p": {"electrons_per_atom": 1.7, "centre_eV": -4.09, "lower_mark_eV": -5.9, "upper_mark_eV": -1.5}, "O 2p": {"electrons_per_atom": 4.9, "centre_eV": -2.48, "lower_mark_eV": -5.2, "upper_mark_eV": -0.5}}, "shares_within_0.3_eV_of_the_valence_band_top_percent": {"O 2p": 83, "Mn 3d": 8, "Po 6p": 3, "the rest": 7}, "shares_within_0.3_eV_of_the_conduction_band_bottom_percent": {"Mn 3d": 45, "O 2p": 33, "Po 6p": 13, "the rest": 9}, "shares_of_the_highest_filled_state_percent": {"O 2p": 74, "Mn 3d": 10, "Po 6p": 4, "the rest": 11}, "shares_of_the_lowest_empty_state_percent": {"Mn 3d": 43, "O 2p": 29, "Po 6p": 16, "the rest": 12}, "other_spins_edge_below_the_valence_band_top_eV": 0.24, "other_spins_edge_above_the_conduction_band_bottom_eV": 0.24, "top_and_bottom_have_opposite_spins": false}, "structure": {"cell": {"a": 5.212, "b": 6.484, "c": 8.975, "beta": 124.19}, "sites": [["Mn", "2a", 0, 0, 0], ["Po", "4e", 0.3011, 0.1315, 0.7805], ["O", "4e", 0.1436, 0.0688, 0.2389], ["O", "4e", 0.2543, 0.7402, 0.5851], ["O", "4e", 0.334, 0.147, 1.0231]], "relaxed_in": "r²SCAN+U (U = 1.7 eV on Mn)", "starting_structure": "a guess, made by putting other elements into another crystal's structure, with its cell estimated from like compounds, by learned potentials and a fit to DFT's volumes"}, "ground_state": {"method": "r²SCAN+U", "program": "our DFT code", "energy_above_hull_meV_per_atom": 29, "magnetic_order": "ferromagnetic"}, "run_times": {"this_property": ["Our DFT code, r²SCAN+U single point with density of states (18 atoms, 80 k-points, 792-point k-mesh for the density of states, spin-polarised): 1.8 min on 16 vCPUs (Intel Xeon)."]}}